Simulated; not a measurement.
{"formula": "SrMgCo2F8", "space_group": "P2/m", "property": "surface energy and band edges", "of": {"face": "(1 1 0)", "termination": "F, with half a plane of Mg at 0.10 Å and F at 0.62 Å beneath it as cut"}, "method": {"name": "r²SCAN+U (U = 2.3 eV on Co) on a slab", "program": "dft"}, "notes": ["The cut isn't flat, but goes round some atoms.", "The cut breaks 7.5 Mg–F (1.98 to 2.09 Å), 5.0 Co–F (2.14 Å) and 5.0 Sr–F (2.37 Å) bonds per nm², for the two new faces together.", "In the slab's middle, the orbitals that have a U started from the crystal's own filling. Near its faces they went on from a thinner slab's, which had started from that too. The free atoms were slightly shaken. The outer ions' other fillings weren't searched, and one may lie lower.", "The slab is bare and stoichiometric. A learned potential (PET-OMat) chose its cut and starting positions, from which r²SCAN+U relaxed it, with its middle held.", "The remaining notes are on the crystal's structure and ground state.", "In our tests on five chlorides and bromides, the gap in r²SCAN with a U was up to 1.5 eV too narrow. We have tested no fluoride, whose gap may be several eV too narrow.", "r²SCAN+U can choose the wrong magnetic order, or give one to a crystal that really has none."], "caution": "Some of these results are doubtful; see the notes after them.", "structure": {"cell": {"a": 4.799, "b": 6.686, "c": 4.887, "beta": 92.13}, "sites": [["Sr", "1a", 0, 0, 0], ["Mg", "1b", 0, 0.5, 0], ["Co", "2l", 0.5, 0.2657, 0.5], ["F", "2m", 0.3681, 0, 0.7], ["F", "2n", 0.3136, 0.5, 0.714], ["F", "4o", 0.1864, 0.2878, 0.2207]], "relaxed_in": "r²SCAN+U (U = 2.3 eV on Co)", "starting_structure": "a calculated one from the Alexandria database", "slab": {"atoms": 144, "thickness_A": 23.4, "surface_cell": {"a": 8.23, "b": 9.77, "gamma": 88.8}}}, "values": {"surface_energy_J_per_m2": null, "ionisation_energy_eV": null, "electron_affinity_eV": null}, "ground_state": {"method": "r²SCAN+U", "program": "dft", "energy_above_hull_meV_per_atom": 79, "magnetic_order": "antiferromagnetic"}, "notes_on_the_results": {"notes": ["The slab, or the cell that it's set against, may not have kept the crystal's state of spins and orbitals. More than 3.5 Å below the face, neighbouring atoms move 0.7 Å against each other as the slab relaxes, so it may no longer be a piece of this crystal. So its figures are unreliable, and none is given as a value."], "on_the_method": {"known_error": "None applies, since it gives no value."}}, "run_times": {"this_property": ["The learned potential PET-OMat, first guess at the structure, which DFT may not use (24 atoms): 11 s on 4 vCPUs (AMD EPYC).", "The learned potential PET-OMat, screening and relaxations of candidate slabs, 4 runs: from 2.3 min (at most 96 atoms, 1 face) to 9.8 min (at most 96 atoms, 11 faces) on 16 vCPUs (AMD EPYC), summing to 21 min.", "r²SCAN+U relaxation in a fixed cell, 13 runs (spin-polarised): from 45 s (24 atoms, 63 k-points, 5 steps) to 10 min (96 atoms, 4 k-points, cell with vacuum, 25 steps) on 16 vCPUs, summing to 51 min.", "r²SCAN+U single point, 16 runs (spin-polarised): from 9 s (24 atoms, 63 k-points) to 8.3 min (120 atoms, 9 k-points, cell with vacuum) on 16 vCPUs, summing to 46 min.", "r²SCAN+U single point with band energies, 4 runs (9 k-points, spin-polarised, cell with vacuum): from 7.7 min (144 atoms, bands at 17 k-points) to 12 min (120 atoms, bands at 14 k-points) on 16 vCPUs, summing to 41 min.", "r²SCAN+U single point with band energies, 2 runs (24 atoms, bands at 1 k-point, spin-polarised): 41 s (16 k-points) and 50 s (30 k-points) on 4 vCPUs (Intel Xeon).", "HSE06 single point (24 atoms, 16 k-points, spin-polarised): 37 s on 16 vCPUs (AMD EPYC).", "HSE06 single point, 2 runs (72 atoms, 4 k-points, spin-polarised, cell with vacuum): 4.3 to 7.6 h each on 32 vCPUs (Intel Xeon).", "Together these used 422 vCPU-hours.", "These runs were for 5 cuts of its faces together."]}}